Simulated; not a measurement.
{"formula": "Y20Ge12C", "space_group": "P2/m", "property": "electric field gradients and quadrupole couplings", "method": {"name": "r²SCAN", "program": "dft", "known_error": "In our tests on 74 crystals, 83 quadrupole couplings of various elements lay typically 10% from the measured ones, and within 25% four times in five, though small ones can be far off."}, "notes": ["The gradients are for atoms at rest. Vzz is the tensor's principal value of largest size. A coupling is the size of eQVzz/h, for the isotope's tabulated quadrupole moment Q (Stone, IAEA, INDC(NDS)-0833, 2021). A site's number counts its element's sites in the structure's order."], "caution": "Some of these results are doubtful; see the notes after them.", "structure": {"cell": {"a": 6.475, "b": 14.704, "c": 8.493, "beta": 90.01}, "sites": [["Y", "2i", 0, 0.3367, 0], ["Y", "2j", 0.5, 0.3285, 0], ["Y", "2k", 0, 0.1699, 0.5], ["Y", "2l", 0.5, 0.1626, 0.5], ["Y", "2m", 0.2266, 0, 0.7668], ["Y", "2n", 0.2548, 0.5, 0.2567], ["Y", "4o", 0.2273, 0.1166, 0.117], ["Y", "4o", 0.2517, 0.3788, 0.6208], ["Ge", "2m", 0.2411, 0, 0.3989], ["Ge", "2n", 0.2572, 0.5, 0.894], ["Ge", "4o", 0.2442, 0.1995, 0.8007], ["Ge", "4o", 0.2529, 0.3032, 0.3029], ["C", "1a", 0, 0, 0]], "relaxed_in": "r²SCAN", "starting_structure": "a guess, made by putting other elements into another crystal's structure, and relaxing or resizing it with learned potentials"}, "values": {"sites": {"Y1": {"Vzz_1e21_V_per_m2": 0.74, "asymmetry": 0.99}, "Y2": {"Vzz_1e21_V_per_m2": 1.01, "asymmetry": 0.73}, "Y3": {"Vzz_1e21_V_per_m2": -1.16, "asymmetry": 0.05}, "Y4": {"Vzz_1e21_V_per_m2": 1.52, "asymmetry": 0.4}, "Y5": {"Vzz_1e21_V_per_m2": 7.78, "asymmetry": 0.67}, "Y6": {"Vzz_1e21_V_per_m2": -6.07, "asymmetry": 0.68}, "Y7": {"Vzz_1e21_V_per_m2": 7.82, "asymmetry": 0.5}, "Y8": {"Vzz_1e21_V_per_m2": -5.45, "asymmetry": 0.86}, "Ge1": {"Vzz_1e21_V_per_m2": 8.28, "asymmetry": 0.09, "Vzz_axis": "at 84° to its shortest bond (to Y)", "isotope": "73Ge", "quadrupole_coupling_size_MHz": 39.2, "highest_NQR_line_MHz": 6.54}, "Ge2": {"Vzz_1e21_V_per_m2": 7.97, "asymmetry": 0.15, "Vzz_axis": "at 85° to its shortest bond (to Y)", "isotope": "73Ge", "quadrupole_coupling_size_MHz": 37.8, "highest_NQR_line_MHz": 6.29}, "Ge3": {"Vzz_1e21_V_per_m2": 7.87, "asymmetry": 0.19, "Vzz_axis": "at 85° to its shortest bond (to Y)", "isotope": "73Ge", "quadrupole_coupling_size_MHz": 37.3, "highest_NQR_line_MHz": 6.2}, "Ge4": {"Vzz_1e21_V_per_m2": 8.09, "asymmetry": 0.04, "Vzz_axis": "along a", "isotope": "73Ge", "quadrupole_coupling_size_MHz": 38.3, "highest_NQR_line_MHz": 6.39}, "C": {"Vzz_1e21_V_per_m2": -0.08, "asymmetry": 0.15}}}, "ground_state": {"method": "r²SCAN", "program": "dft", "energy_above_hull_meV_per_atom": 3, "magnetic_order": "none"}, "notes_on_the_results": {"notes": ["By Löwdin's projections, Ge1's p orbital along the axis of Vzz holds 1.04 electrons, and the two across it 1.15 each on average; Ge2's p orbital along the axis of Vzz holds 1.06 electrons, and the two across it 1.16 each on average; Ge4's p orbital along the axis of Vzz holds 1.05 electrons, and the two across it 1.16 each on average. These counts move charge from anions to cations, so they compare only between sites with like neighbours, and to about 0.03 electron. In our tests an imbalance of under 0.2 electron followed the gradient poorly.", "At Y1, Y2, Y3, Y4, Y5, Y6, Y7, Y8 and C, a coarser mesh of k-points may change the gradient by up to a quarter, or by 0.04 × 10²¹ V/m² where it is small.", "Where the asymmetry is near 1, Vzz's sign and axis say little."]}, "run_times": {"this_property": ["r²SCAN single point with electric field gradients, 2 runs (33 atoms): 62 s (80 k-points) and 75 s (126 k-points) on 16 vCPUs (Intel Xeon).", "r²SCAN single point (33 atoms, 120 k-points): 2.8 min on 16 vCPUs (Intel Xeon).", "Together these used 81 vCPU-minutes."]}}